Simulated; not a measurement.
{"material": "amorphous SiO₂/largely crystalline HfO₂ with an oxide layer of 75% Pm and 25% Mg", "family": "dipole layers between amorphous silica and largely crystalline hafnia", "design": {"dopant": "Pm", "codopant": "Mg", "share": 25}, "added_cations_1e14_per_cm2": {"Mg": 1.81, "Pm": 5.44}, "method": "Learned potentials made this structure. NEP89 quenched the two films, and PET-MAD relaxed them, and then, with every mass set to 25 u, melted the middle of the stack at 5000 K, held it at 3200 K for 4.5 ps, cooled it to 1400 K in 9 ps and then to 100 K, and relaxed it. r²SCAN in our DFT code at 500 eV (PAW, Γ point, dipole correction) then relaxed it for up to 12 steps, towards 0.12 eV/Å. Atoms tagged 0 stayed where the potentials put them, and those tagged 2 moved as one body. The undoped stacks' and crystalline oxides' values were calculated beforehand in our DFT code, with the same PAW files. A threshold shift is the vacuum step of a blank, which is the same stack with a layer of HfO₂, less this stack's. The learned potential is poor for open 4f shells, so it melted La in place of Pm, and only the DFT relaxation tells the two apart. There Pm is trivalent, with its 4f electrons held in the core, so their levels are left out of the gap.", "check_against_measurements": "This method missed its check: for six elements, differences between mean shifts were 0.32 V off, where 0.25 was allowed and predicting no change gives 0.44. That supports a large change's direction, and not its size. The other quantities are unchecked. No measured shift was compared for Pm.", "limits": "There is no silicon channel, gate metal or fixed charge, and the layer was put at the interface by hand. The potentials have no explicit long-range electrostatics. PET-MAD's energies favour large dipoles more than r²SCAN's do, so it probably exaggerates differences between layers. The slab's free faces can set its gap. The melt's height is fixed by an assumed volume for each oxide, which the added thickness mostly repeats.", "note": "This is one small glass. Its step scatters from glass to glass by 0.6 to 1.2 V, depending on the layer, so only the mean of many is a prediction. A state's shares are as our DFT code divides it among the atoms, and another division would give other shares.", "caution": "Some of these results are doubtful; see the notes after them.", "zero_of_the_shifts": "The blank only adds HfO₂ to HfO₂, which should shift nothing, yet its vacuum step lies 0.26 ± 0.05 V from that of the stack with no layer, for an unknown cause. So the zero of these shifts is unsure by about that much, and those from the blank were mostly more negative than the measured ones.", "threshold_shift_of_all_cells_V": {"mean": -0.619, "standard_error": 0.078, "cells": 128, "mean_from_the_stack_with_no_layer": -0.355}, "r2SCAN": {"vacuum_step_hafnia_less_silica_eV": -0.956, "slab_gap_eV": 4.4, "highest_filled_state_shares": {"O": 0.95, "Si": 0.03, "Hf": 0.0, "Pm": 0.0, "Mg": 0.02}, "lowest_empty_state_shares": {"O": 0.4, "Si": 0.0, "Hf": 0.58, "Pm": 0.01, "Mg": 0.0}, "threshold_shift_V": -0.334, "largest_force_left_eV_per_angstrom": 0.481, "dopants": {"Mg": {"effective_coordination_number": 4.12, "oxygen_bond_angstrom": 1.997, "share_of_its_oxygens_on_Si": 0.67, "share_of_its_oxygens_on_Hf": 0.56}, "Pm": {"effective_coordination_number": 5.62, "oxygen_bond_angstrom": 2.39, "share_of_its_oxygens_on_Si": 0.35, "share_of_its_oxygens_on_Hf": 0.71}}, "Si_O_Si_bridges": 39, "oxygens_on_one_Si": 18, "O_O_bonds": 0}, "structure_from_the_learned_potentials": {"cell_angstrom": [10.5, 10.5, 29.0], "elements": "O O O Si O Si Si Si Si O O O Si O O Si O O Si O Si O O Si O Si O Si O Si O O O O O Si O O Si O Si O O O O O O Si O O O O O O O Si O Si Si Si Si O Si O O O O O Si O O O O Hf O Hf Hf O O O O O O O O O Hf Hf O O O Hf O Hf O O O O Hf O Hf O O O Hf O Hf Hf O O O O Hf Hf Hf O Hf Hf O Hf O O O Hf Hf Hf O O O Hf O Hf O O O O O O O O Hf O O O Pm Mg O O O Pm Pm O O O O O Pm Pm O Mg O Pm O", "tags": "1010011110010111110000110000100011111101010100100001000111101011010101002212212212222111212111222221221121112122122111121111221212211121211112221111111111111111111", "positions_angstrom": [[2.877, 5.368, 10.202], [8.64, 5.703, 7.54], [2.36, 9.855, 9.072], [5.654, 4.928, 6.73], [6.681, 10.021, 8.84], [5.995, 0.924, 9.148], [2.424, 2.874, 13.423], [0.541, 7.645, 11.516], [1.677, 4.861, 9.257], [6.353, 4.644, 8.177], [8.553, 8.902, 7.422], [3.874, 6.844, 15.956], [1.719, 0.686, 8.521], [7.313, 8.883, 15.716], [7.676, 6.27, 11.789], [8.384, 1.037, 10.736], [4.9, 0.455, 10.289], [7.972, 0.731, 12.274], [2.967, 1.622, 5.952], [2.766, 3.223, 5.641], [8.082, 9.222, 8.919], [2.188, 3.916, 8.01], [8.094, 7.771, 9.649], [0.648, 2.554, 10.749], [8.873, 7.211, 5.393], [7.969, 4.474, 8.387], [9.904, 9.843, 5.381], [2.728, 4.519, 6.595], [1.192, 2.588, 12.279], [0.227, 0.651, 5.922], [0.451, 7.987, 6.763], [4.494, 1.259, 5.459], [1.477, 2.672, 14.738], [7.12, 1.784, 9.997], [8.136, 4.483, 9.999], [2.821, 8.369, 9.357], [1.467, 1.558, 9.828], [6.359, 9.041, 11.719], [8.563, 2.838, 5.999], [3.146, 4.287, 13.114], [8.208, 5.837, 5.969], [5.828, 4.452, 11.639], [2.876, 1.287, 7.546], [1.218, 7.706, 12.96], [8.455, 3.114, 7.613], [5.592, 3.574, 5.865], [9.831, 1.498, 16.091], [9.53, 8.482, 6.209], [0.432, 0.506, 7.538], [6.58, 5.996, 5.922], [1.726, 0.815, 5.26], [1.702, 7.913, 10.458], [4.114, 5.325, 6.856], [0.811, 6.047, 8.549], [7.326, 1.817, 5.584], [8.742, 7.167, 10.991], [8.032, 3.639, 12.644], [4.912, 9.449, 11.146], [2.536, 7.417, 16.726], [1.43, 6.865, 7.297], [7.453, 4.649, 11.511], [1.761, 5.754, 6.146], [7.881, 7.363, 15.32], [0.612, 3.993, 10.097], [8.563, 4.352, 5.314], [3.785, 9.385, 12.268], [5.712, 1.647, 7.698], [4.307, 8.284, 10.032], [5.797, 2.002, 6.127], [9.644, 2.028, 10.953], [2.737, 7.598, 7.927], [9.898, 2.016, 5.618], [8.207, 3.128, 21.927], [9.681, 10.127, 23.311], [10.174, 6.361, 10.986], [9.683, 3.127, 23.311], [1.844, 8.377, 22.208], [6.945, 8.344, 20.121], [0.477, 4.875, 23.679], [2.957, 6.627, 21.924], [5.675, 10.083, 17.462], [5.678, 6.629, 21.73], [8.536, 1.378, 23.74], [3.284, 4.877, 23.738], [8.205, 6.63, 21.928], [9.282, 10.126, 14.384], [7.342, 3.17, 19.136], [0.809, 6.558, 19.537], [0.476, 8.378, 23.682], [8.133, 10.283, 18.162], [5.677, 10.128, 21.73], [6.062, 10.092, 19.484], [8.942, 10.315, 9.797], [8.304, 6.226, 18.399], [0.43, 3.126, 21.723], [5.725, 1.377, 23.687], [2.959, 3.128, 21.923], [8.536, 8.38, 23.74], [4.431, 3.126, 23.314], [6.315, 6.985, 17.881], [7.094, 1.379, 22.215], [3.283, 1.378, 23.737], [1.226, 7.668, 15.825], [4.206, 0.59, 19.517], [7.096, 4.878, 22.214], [9.903, 5.076, 19.092], [5.359, 6.735, 19.644], [2.836, 9.768, 18.959], [0.428, 10.126, 21.724], [7.122, 5.057, 20.031], [0.428, 6.628, 21.725], [8.537, 4.88, 23.739], [1.358, 1.431, 16.506], [7.092, 8.379, 22.217], [1.846, 4.876, 22.208], [9.152, 2.337, 19.193], [5.198, 1.338, 16.325], [5.266, 8.511, 16.2], [1.761, 4.755, 20.13], [4.428, 10.127, 23.314], [1.624, 8.5, 20.053], [1.476, 10.305, 14.711], [5.158, 3.039, 15.148], [8.315, 0.148, 16.222], [1.845, 1.378, 22.208], [9.681, 6.628, 23.311], [1.37, 2.936, 17.852], [5.725, 4.877, 23.684], [1.63, 1.547, 20.112], [4.428, 6.626, 23.314], [5.68, 3.127, 21.729], [0.318, 8.69, 14.46], [8.725, 6.742, 16.534], [9.661, 7.645, 19.08], [3.283, 8.377, 23.736], [4.538, 5.089, 18.854], [0.476, 1.378, 23.679], [6.893, 1.329, 20.12], [4.385, 8.461, 19.53], [5.752, 2.544, 17.925], [0.365, 3.228, 19.535], [2.956, 10.128, 21.924], [8.205, 10.128, 21.927], [5.724, 8.377, 23.689], [9.652, 1.979, 13.77], [7.961, 9.322, 12.945], [8.883, 7.641, 14.091], [1.115, 10.415, 17.904], [7.597, 4.431, 17.571], [5.505, 4.932, 16.561], [9.904, 10.031, 19.53], [3.522, 1.697, 13.251], [9.551, 8.5, 11.685], [2.049, 6.586, 18.002], [4.751, 10.049, 15.067], [7.078, 1.299, 15.275], [5.803, 2.419, 13.074], [4.032, 5.997, 11.933], [3.335, 1.432, 16.929], [3.245, 10.331, 13.813], [6.384, 6.735, 15.098], [3.601, 2.875, 19.254], [3.264, 8.838, 17.177]]}, "structure_after_r2SCAN": {"cell_angstrom": [10.5, 10.5, 29.0], "elements": "O O O Si O Si Si Si Si O O O Si O O Si O O Si O Si O O Si O Si O Si O Si O O O O O Si O O Si O Si O O O O O O Si O O O O O O O Si O Si Si Si Si O Si O O O O O Si O O O O Hf O Hf Hf O O O O O O O O O Hf Hf O O O Hf O Hf O O O O Hf O Hf O O O Hf O Hf Hf O O O O Hf Hf Hf O Hf Hf O Hf O O O Hf Hf Hf O O O Hf O Hf O O O O O O O O Hf O O O Pm Mg O O O Pm Pm O O O O O Pm Pm O Mg O Pm O", "tags": "1010011110010111110000110000100011111101010100100001000111101011010101002212212212222111212111222221221121112122122111121111221212211121211112221111111111111111111", "positions_angstrom": [[2.978, 5.412, 10.036], [8.64, 5.703, 7.54], [2.275, 9.828, 9.095], [5.654, 4.928, 6.73], [6.681, 10.021, 8.84], [5.984, 0.926, 9.119], [2.335, 3.25, 13.282], [0.566, 7.632, 11.563], [1.712, 4.884, 9.234], [6.353, 4.644, 8.177], [8.553, 8.902, 7.422], [3.511, 7.447, 15.765], [1.719, 0.686, 8.521], [6.848, 9.337, 15.339], [7.631, 6.32, 11.785], [8.351, 1.08, 10.68], [4.802, 0.505, 10.158], [7.913, 0.825, 12.215], [2.967, 1.622, 5.952], [2.766, 3.223, 5.641], [8.082, 9.222, 8.919], [2.188, 3.916, 8.01], [8.081, 7.819, 9.72], [0.62, 2.609, 10.691], [8.873, 7.211, 5.393], [7.969, 4.474, 8.387], [9.904, 9.843, 5.381], [2.728, 4.519, 6.595], [1.124, 2.716, 12.227], [0.227, 0.651, 5.922], [0.451, 7.987, 6.763], [4.494, 1.259, 5.459], [1.457, 3.018, 14.649], [7.09, 1.813, 9.943], [8.121, 4.494, 9.998], [2.775, 8.348, 9.369], [1.464, 1.596, 9.808], [6.098, 9.18, 11.808], [8.563, 2.838, 5.999], [2.85, 4.73, 12.949], [8.208, 5.837, 5.969], [5.808, 4.522, 11.64], [2.876, 1.287, 7.546], [1.154, 7.74, 13.027], [8.455, 3.114, 7.613], [5.592, 3.574, 5.865], [9.511, 1.942, 15.882], [9.53, 8.482, 6.209], [0.432, 0.506, 7.538], [6.58, 5.996, 5.922], [1.726, 0.815, 5.26], [1.718, 7.818, 10.481], [4.114, 5.325, 6.856], [0.811, 6.047, 8.549], [7.326, 1.817, 5.584], [8.743, 7.252, 11.084], [8.006, 3.677, 12.628], [4.721, 9.598, 11.108], [2.199, 8.031, 16.566], [1.43, 6.865, 7.297], [7.446, 4.702, 11.504], [1.761, 5.754, 6.146], [7.495, 7.766, 15.157], [0.629, 4.057, 10.079], [8.563, 4.352, 5.314], [3.505, 9.725, 12.104], [5.712, 1.647, 7.698], [4.25, 8.303, 10.078], [5.797, 2.002, 6.127], [9.623, 2.068, 10.888], [2.737, 7.598, 7.927], [9.898, 2.016, 5.618], [7.914, 3.754, 21.671], [9.387, 10.753, 23.055], [10.132, 6.374, 11.077], [9.389, 3.753, 23.056], [1.55, 9.003, 21.952], [6.646, 8.837, 19.836], [0.183, 5.501, 23.423], [2.663, 7.253, 21.668], [5.401, 10.652, 17.25], [5.384, 7.255, 21.474], [8.242, 2.004, 23.484], [2.991, 5.503, 23.482], [7.912, 7.256, 21.672], [8.939, 10.401, 14.413], [6.993, 3.828, 18.887], [0.499, 7.215, 19.317], [0.182, 9.004, 23.426], [7.818, 10.765, 18.038], [5.383, 10.753, 21.474], [5.816, 10.698, 19.263], [8.931, 10.347, 9.772], [7.911, 6.942, 18.326], [0.136, 3.752, 21.468], [5.431, 2.003, 23.431], [2.665, 3.753, 21.667], [8.242, 9.005, 23.484], [4.137, 3.752, 23.058], [5.843, 7.633, 17.633], [6.8, 2.004, 21.959], [2.99, 2.004, 23.481], [0.856, 8.358, 15.746], [4.01, 1.278, 19.362], [6.802, 5.504, 21.958], [9.552, 5.758, 18.937], [4.943, 7.398, 19.42], [2.553, 10.566, 18.741], [0.134, 10.752, 21.469], [6.791, 5.703, 19.815], [0.134, 7.254, 21.469], [8.243, 5.506, 23.483], [0.975, 2.15, 16.478], [6.798, 9.005, 21.961], [1.552, 5.502, 21.952], [8.832, 3.045, 18.885], [4.767, 1.892, 16.214], [4.874, 9.06, 16.038], [1.452, 5.391, 19.896], [4.134, 10.753, 23.059], [1.32, 9.166, 19.785], [0.967, 10.729, 13.947], [4.818, 3.559, 15.048], [7.948, 0.579, 16.081], [1.551, 2.004, 21.952], [9.388, 7.254, 23.055], [1.071, 3.692, 17.656], [5.432, 5.503, 23.428], [1.388, 2.149, 19.832], [4.135, 7.252, 23.058], [5.386, 3.752, 21.474], [-0.007, 9.006, 14.148], [8.364, 7.451, 16.462], [9.355, 8.315, 18.909], [2.99, 9.003, 23.48], [4.202, 5.671, 18.673], [0.182, 2.004, 23.423], [6.644, 1.949, 19.87], [4.055, 9.164, 19.343], [5.347, 3.198, 17.745], [0.017, 3.926, 19.329], [2.662, 10.754, 21.668], [7.911, 10.754, 21.671], [5.43, 9.003, 23.433], [9.688, 1.963, 13.554], [7.497, 9.596, 13.094], [8.49, 7.946, 13.898], [0.712, 11.032, 17.716], [7.215, 5.126, 17.39], [5.142, 5.484, 16.446], [9.677, 10.577, 19.314], [3.507, 2.152, 13.064], [9.636, 8.58, 11.676], [1.761, 7.142, 17.812], [4.308, 10.656, 14.941], [6.671, 1.712, 15.159], [5.806, 2.664, 13.181], [4.078, 6.091, 11.734], [2.931, 1.819, 17.041], [2.915, 10.8, 13.51], [6.084, 7.004, 14.945], [3.308, 3.499, 19.126], [2.923, 9.441, 17.032]]}, "notes_on_the_results": {"known_limit": "Where our DFT code holds a lanthanide's 4f shell in the core, it uses pslibrary's PAW files with an added f projector. That projector was set by agreement with VASP, so a repeat in VASP isn't wholly independent. "}, "run_times": ["melt and quench of 2 cells with the learned potential PET-MAD, 64 runs (163 atoms): 2,687 to 6,973 s each on 4 vCPUs (AMD EPYC, Intel Xeon).", "r²SCAN relaxation in our DFT code, 128 runs (163 atoms): 160 to 1,145 s each on 16 vCPUs (AMD EPYC, Intel Xeon).", "HSE06 single point in our DFT code, 4 runs (163 atoms): 549 to 961 s each on 16 vCPUs (AMD EPYC, Intel Xeon)."]}